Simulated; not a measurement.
{"fragment": "C2H4", "formula": "C2H4", "face": "Ni(111)", "about": "Part of a network of reactions for the thermal atomic layer deposition of Ni on itself. The slab was cut from the crystal at rev-vdW-DF2's lattice (a = 3.497 Å), and is 6.1 Å thick, with its lowest 50% of atoms held. It's a magnet in rev-vdW-DF2, with up to 0.7 μB on an atom, and the learned potentials that proposed its structures take no spin. In rev-vdW-DF2's tests of this slab with Cl, CO and an adatom, a finer k-mesh than the energies' moved an energy of adsorption by up to 0.01 eV (0.8%), a wider cell (where the site was the same) by 0.007 eV (0.4%), and more held layers by 0.01 eV (0.6%), where the percentages are of those energies' mean size. r²SCAN+rVV10 makes the clean slab a stronger magnet than rev-vdW-DF2 does (0.81 μB an atom against 0.65), and can stand apart on it: counted from CH₄ and H₂, it puts a C atom 0.48 eV higher, against at most 0.13 on the pure metals without spin.", "method": "Plane-wave PAW DFT. rev-vdW-DF2 made the structures and vibrations, from starts that learned potentials proposed, and r²SCAN+rVV10, optB88-vdW and RPBE are single points on those structures. optB88-vdW is close kin to rev-vdW-DF2, so their agreement shows little, and RPBE has no dispersion, so it binds large fragments too weakly. A star marks what is adsorbed. Each fragment is alone in its cell on a clean face, where a film that grows is crowded and rough. Energies are electronic, with no zero-point energy unless they say so. The slab is Ni64, with its lowest 32 atoms held, in a cell of 0.85 nm² by 22.5 Å, with a dipole correction. Its k-mesh is 2×2 shifted for structures and 3×3 shifted for energies, which are extrapolated from a Gaussian smearing of 0.2 eV. Each energy had a search for lower electronic states. rev-vdW-DF2's also tested for a magnet, and the other methods have spin only where it found one. Free molecules and solids were relaxed in rev-vdW-DF2 too, in cells and meshes of their own, and each method has one cutoff for them and the slab. Atoms count as bonded within 1.22 times the sum of their covalent radii plus 0.1 Å, and hollows of different stacking aren't told apart. Wavenumbers are with the slab held still, so by the reduced mass the stretch of a bond to one of its atoms is too low, by up to about half where that atom is much the lighter.", "search": "The learned potential PET-MAD relaxed 40 starts, which were made by docking it at random sites. It then tried 16 changes to the lowest. Another learned potential relaxed 96 more starts. DFT relaxed 5 of the proposed structures.", "known_errors": ["Against 9 binding energies of H, O and small molecules on Ru, Rh and Ir, derived from measurements, the mean absolute error was 0.33 eV (29% of the mean size) in rev-vdW-DF2, 0.49 (43%) in r²SCAN+rVV10, 0.33 (29%) in optB88-vdW and 0.29 (25%) in RPBE. In rev-vdW-DF2, all of them were too strong. RPBE's error is mostly that of NH₃ and two alkanes, which it binds too weakly or not at all. In rev-vdW-DF2, 7 differences between them of over 0.2 eV (0.61 on average) were 25% off, and 100% had the right sign. So rev-vdW-DF2 missed our pass mark (0.2 eV and 25%, with differences under 50% off and 85% right in sign). Trends between faces are barely tested. No measured case had a halogen, a precursor or a large ligand, or was on Mo or a compound.", "A random 75 early fragments were searched again, about three times as hard and from another seed. In rev-vdW-DF2 that found a state over 0.1 eV lower (3% of a mean formation energy) in 6 of them, by at most 0.8 eV. The larger ones among them had had about 50 to 65 starts on PET-MAD, where later ones have 112."], "adsorption_energy_eV": {"reaction": "C2H4(g) → C2H4*", "rev-vdW-DF2": -1.1, "r²SCAN+rVV10": -1.29, "optB88-vdW": -1.01, "RPBE": -0.24, "range": "1.05 eV, 115% of their mean size (0.28 eV without RPBE)", "signs": "agree"}, "formation_energy_eV": {"reaction": "2 CH4(g) → C2H4* + 2 H2(g)", "rev-vdW-DF2": 1.25, "r²SCAN+rVV10": 1.33, "optB88-vdW": 1.3, "RPBE": 2.18, "range": "0.93 eV, 61% of their mean size (0.08 eV without RPBE)", "signs": "agree"}, "desorption": {"about": "Whole, by detailed balance with an ideal gas, assuming that every collision sticks with no barrier, on 15 sites a nm². It may react sooner. The adsorbate's atoms vibrate harmonically on a rigid slab, with imaginary modes and those under 50 cm⁻¹ raised to that, which understates the entropy of what is loosely bound.", "°C": [200, 300, 400], "rev-vdW-DF2_zero_point_change_on_adsorbing_eV": 0.0, "free_energy_of_adsorption_at_10_Pa_eV": {"rev-vdW-DF2": [0.08, 0.32, 0.57], "r²SCAN+rVV10": [-0.11, 0.13, 0.38], "optB88-vdW": [0.17, 0.41, 0.65]}, "log10_rate_constant_per_s": {"rev-vdW-DF2": [5.0, 7.0, 8.3], "r²SCAN+rVV10": [3.0, 5.3, 6.9], "optB88-vdW": [5.9, 7.8, 9.0], "range": [2.9, 2.5, 2.1]}, "unbound_at_this_structure_or_too_weakly_bound_for_a_rate_in": ["RPBE"]}, "in_rev-vdW-DF2": {"bonded": "C to 1 Ni; C to 3 Ni", "bonds_to_the_slab_Å": {"C1–Ni(s)": [1.97], "C4–Ni(s)": [2.13, 2.2, 2.2]}, "own_bonds_Å": {"C1–H2": 1.09, "C1–H3": 1.09, "C1–C4": 1.44, "C4–H5": 1.12, "C4–H6": 1.12}, "bader_charge_e": -0.22, "bader_charges_e": {"C1": -0.12, "H2": 0.04, "H3": 0.04, "C4": -0.26, "H5": 0.04, "H6": 0.04}, "work_function_eV": {"clean": 5.33, "with_it": 4.71}, "d_band_centre_of_the_bonded_atoms_when_clean_eV": -1.46, "moment_of_the_cell_μB": {"clean": 41.45, "with_it": 40.67}, "largest_move_of_a_slab_atom_Å": 0.13, "wavenumbers_cm-1": "99 127 214 285 413 592 741 870 884 992 1091 1166 1297 1418 2703 2765 3005 3085", "poses_and_their_eV_above_it_on_the_structures_mesh": [["C to 1 Ni; C to 3 Ni", 0.0], ["C to 1 Ni; C to 3 Ni", 0.04], ["C to 2 Ni (×2)", 0.1], ["C to 1 Ni (×2)", 0.18]], "structure_Å": "C1 0.00 0.00 2.09; H2 0.91 -0.44 2.51; H3 -0.93 -0.42 2.50; C4 0.02 1.39 1.70; H5 0.94 1.96 1.98; H6 -0.90 1.98 1.97; Ni(s) 0.02 -0.05 0.13; Ni(s) -1.23 2.13 0.05; Ni(s) 1.27 2.13 0.05"}, "run_times": ["a search for a fragment's poses with the learned potential PET-MAD (70 atoms): 140 s on 16 vCPUs (Intel Xeon).", "relaxations with a learned potential, and not DFT (70 atoms): 8 s on one shared H100.", "rev-vdW-DF2 relaxation of a slab, 6 runs (64 to 70 atoms): 78 to 240 s each on 16 vCPUs (AMD EPYC, Intel Xeon).", "rev-vdW-DF2 single point on a slab, with a search for lower electronic states, 3 runs (64 to 70 atoms): 145 to 439 s each on 16 vCPUs (AMD EPYC, Intel Xeon).", "r²SCAN+rVV10 single point on a slab, with a search for lower electronic states, 2 runs (64 to 70 atoms): 550 to 645 s each on 16 vCPUs (AMD EPYC, Intel Xeon).", "optB88-vdW single point on a slab, with a search for lower electronic states, 2 runs (64 to 70 atoms): 158 to 187 s each on 16 vCPUs (AMD EPYC).", "RPBE single point on a slab, with a search for lower electronic states, 2 runs (64 to 70 atoms): 195 to 316 s each on 16 vCPUs (Intel Xeon).", "rev-vdW-DF2 force constants of an adsorbate by finite differences in the DFT code (70 atoms): 777 s on 16 vCPUs (AMD EPYC)."]}